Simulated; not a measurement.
{"formula": "La3(BO3)S3", "space_group": "P-1", "property": "Seebeck coefficient against doping and temperature", "of": {"carriers": "holes"}, "method": {"name": "Boltzmann equation at a constant relaxation time, on HSE06's bands with spin–orbit coupling, as our own script fitted them to its levels and r²SCAN's", "program": "The DFT code and BoltzTraP2 26.3.1", "known_error": "In our only tests with gaps over 1 eV in r²SCAN, on three oxides and TiCoSb, whose gaps reach 2.2 eV, it fell short of all 14 measured coefficients, typically by a third. Our checks add no k-points between the lines that a note describes, so a value can occasionally be off by several times what they show, above all where many bands cross near an edge, as in a supercell."}, "notes": ["Each mass is that of one parabolic band with as many holes and the same conductivity or Seebeck coefficient.", "The values without an axis are for grains of all orientations side by side. In so low a symmetry the axes are the conductivity's principal ones, which are found anew at each doping and temperature.", "While one sign of carrier conducts, the coefficient depends on how the relaxation time changes with energy, and not on its length. The second set of values has scattering in proportion to the density of states, which in doped crystals missed measurements by more, nearly always falling short, and sometimes had the wrong sign.", "The highest power factor is sought among the dopings of 10¹⁷ to 10²¹ per cm³ that give the coefficient the carriers' own sign, and leave the Fermi level within 0.5 eV of the gap.", "Doping only moves the Fermi level in the static crystal's bands, which is crude at 10²¹ per cm³. Phonon drag and polarons are left out, and whether the crystal can be so doped or so heated isn't calculated.", "The remaining notes are on the crystal's structure and ground state.", "The gap in r²SCAN is typically 20 to 30% too narrow, by our tests."], "values": {"net_doping_per_cm3": [1e+18, 1e+19, 1e+20, 1e+21], "seebeck_coefficient_microvolt_per_K": {"300 K": [514, 320, 151, 41], "600 K": [627, 429, 240, 91], "900 K": [691, 493, 299, 131]}, "seebeck_coefficient_with_scattering_by_density_of_states_microvolt_per_K": {"300 K": [434, 240, 77, 4], "600 K": [543, 346, 160, 38], "900 K": [610, 412, 220, 69]}, "seebeck_coefficient_by_axis_microvolt_per_K": {"best conducting": {"300 K": [516, 322, 152, 37], "600 K": [619, 422, 232, 88], "900 K": [682, 484, 290, 132]}, "second": {"300 K": [521, 327, 157, 33], "600 K": [636, 438, 246, 63], "900 K": [686, 488, 290, 87]}, "third": {"300 K": [488, 295, 135, 77], "600 K": [641, 444, 264, 145], "900 K": [738, 540, 349, 187]}}, "conductivity_over_relaxation_time_1e18_per_ohm_m_s": {"300 K": [0.025, 0.24, 2.1, 12], "600 K": [0.017, 0.17, 1.6, 11], "900 K": [0.013, 0.13, 1.3, 9.9]}, "conductivity_over_relaxation_time_by_axis_1e18_per_ohm_m_s": {"best conducting": {"300 K": [0.045, 0.44, 3.9, 22], "600 K": [0.031, 0.31, 2.9, 19], "900 K": [0.023, 0.23, 2.2, 17]}, "second": {"300 K": [0.019, 0.19, 1.7, 9.0], "600 K": [0.015, 0.15, 1.4, 8.3], "900 K": [0.012, 0.12, 1.1, 7.1]}, "third": {"300 K": [0.01, 0.096, 0.72, 4.6], "600 K": [0.0065, 0.064, 0.59, 5.1], "900 K": [0.0058, 0.058, 0.57, 5.5]}}, "fermi_level_below_the_valence_band_top_eV": {"300 K": [-0.09, -0.03, 0.05, 0.2], "600 K": [-0.25, -0.13, 0.0, 0.18], "900 K": [-0.44, -0.26, -0.07, 0.15]}, "conductivity_mass_in_electron_masses": {"300 K": [1.1, 1.2, 1.3, 2.4], "600 K": [1.6, 1.6, 1.7, 2.6], "900 K": [2.1, 2.1, 2.2, 2.9]}, "seebeck_mass_in_electron_masses": {"300 K": [1.2, 1.2, 1.3, 1.4], "600 K": [1.4, 1.4, 1.4, 1.6], "900 K": [1.5, 1.5, 1.6, 1.7]}, "highest_power_factor_over_relaxation_time_1e10_W_per_m_K2_s": {"300 K": 4.9, "600 K": 11, "900 K": 17}, "doping_at_that_power_factor_per_cm3": {"300 K": 1e+20, "600 K": 3e+20, "900 K": 7e+20}, "seebeck_coefficient_at_that_power_factor_microvolt_per_K": {"300 K": 131, "600 K": 159, "900 K": 158}, "gap_of_these_bands_eV": 2.49}, "structure": {"cell": {"a": 4.195, "b": 7.921, "c": 11.562, "alpha": 90.95, "beta": 91.5, "gamma": 90.68}, "sites": [["La", "2i", 0.2257, 0.2451, 0.0062], ["La", "2i", 0.2286, 0.6304, 0.6747], ["La", "2i", 0.268, 0.1387, 0.6471], ["B", "2i", 0.3913, 0.5578, 0.1508], ["O", "2i", 0.2653, 0.6209, 0.0496], ["O", "2i", 0.2832, 0.4056, 0.1918], ["O", "2i", 0.3349, 0.3671, 0.8019], ["S", "2i", 0.2323, 0.6289, 0.4161], ["S", "2i", 0.254, 0.9378, 0.8621], ["S", "2i", 0.2528, 0.1154, 0.3939]], "relaxed_in": "r²SCAN", "starting_structure": "a guess, made by putting other elements into another crystal's structure, and relaxing or resizing it with learned potentials"}, "ground_state": {"method": "r²SCAN", "program": "dft", "energy_above_hull_meV_per_atom": 0, "magnetic_order": "none"}, "notes_on_the_results": {"notes": ["The bands are r²SCAN's, corrected by a fit to HSE06's own levels at 37 k-points. Near the edges the fit misses a point that is left out of it by about 3 meV, on average.", "The bands have a gap of 2.49 eV, against a gap of 1.98 eV in r²SCAN with spin–orbit coupling. HSE06 places f bands only roughly, so these results would be unreliable if the narrow f bands of La lay near a band edge, which this calculation doesn't tell.", "Within 0.3 eV of their top, the valence bands have maxima at Γ (one valley), at Γ (one valley, 0.19 eV lower) and at the zone-boundary point k = (0, 0.5, −0.5) (one valley, 0.29 eV lower). Here k is in the reciprocal axes of the conventional cell. Valleys with a barrier of under 15 meV between them count as one. Where two bands cross, the interpolation can make the crossing look like a valley.", "The sums count the calculated bands' states within 1.2 eV of the band edges, with BoltzTraP2's limit on the Fermi function's argument (fd._FD_XMAX) set to 60. For the second set, our script finds the mean squared velocity at each energy in bins of 0.005 meV, on up to eight randomly shifted k-meshes.", "BoltzTraP2 interpolated the bands from 602 k-points that symmetry leaves distinct, and misses further points near the edges by about 1 meV. The crystal's lattice planes lie up to 11.6 Å apart, so each k-point near a band edge was put on a line of 12 across the zone, at right angles to those planes. As a check, the sums were repeated with lines of half as many, and with a Fourier series that is smoother from one line to the next, each time with other random shifts. That changes the given tables of Seebeck coefficients and conductivities by 3% or less, with a coefficient's size taken as at least 86 μV/K and at most 500."]}, "run_times": {"this_property": ["r²SCAN+SOC single point with band energies, 8 runs (20 atoms, 24 k-points): from 20 s (bands at 7 k-points) to 61 s (bands at 70 k-points) on 16 vCPUs (AMD EPYC), summing to 6.0 min.", "Gaussian-process model of a hybrid's correction to the bands, 3 runs: 2 s each on 4 vCPUs (Intel Xeon), summing to 6 s.", "HSE06+SOC single point with band energies, 2 runs (20 atoms, 12 k-points, light settings): 95 s (bands at 12 k-points) and 2.1 min (bands at 18 k-points) on 32 vCPUs (AMD EPYC).", "r²SCAN+SOC single point with band energies, 3 runs (20 atoms, 24 k-points): from 95 s to 1.9 min (both of those: bands at 91 k-points) on 16 vCPUs (Intel Xeon), summing to 5.3 min.", "BoltzTraP2, band interpolation and Boltzmann transport, 3 runs (20 atoms, 10 bands): from 10 s (413 irreducible k-points) to 14 s (602 irreducible k-points) on 4 vCPUs (AMD EPYC), summing to 35 s.", "BoltzTraP2, band interpolation and search for valleys (20 atoms, 10 bands, 336 irreducible k-points): 3 s on 4 vCPUs (AMD EPYC).", "Together these used 5.0 vCPU-hours."]}}